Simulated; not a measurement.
{"formula": "LaAg", "space_group": "Cmcm", "property": "electric field gradients and quadrupole couplings", "method": {"name": "r²SCAN", "program": "dft", "known_error": "In our tests on 74 crystals, none a known magnet or with a U, 83 quadrupole couplings lay typically 10% from the measured ones, but small ones can be far off, and in four salts with nearly degenerate d orbitals Fe's Mössbauer splittings were mostly 1.6 to 3 times too large."}, "notes": ["The gradients are for atoms at rest. Vzz is the tensor's principal value of largest size. A coupling is the size of eQVzz/h, for the isotope's tabulated quadrupole moment Q (Stone, IAEA, INDC(NDS)-0833, 2021).", "The gradients are those of the magnetic state, whose order, uneven filling of the orbitals or slight distortion can give a site a gradient or an asymmetry that the structure's symmetry forbids. Where it makes a site's atoms differ, the largest is given. An NQR line leaves out the hyperfine field of that order, which would split it."], "caution": "Some of these results are doubtful; see the notes after them.", "values": {"sites": {"La": {"Vzz_1e21_V_per_m2": -4.05, "asymmetry": 0.79, "Vzz_axis": "along c", "isotope": "139La", "quadrupole_coupling_size_MHz": 20.2, "highest_NQR_line_MHz": 4.03}, "Ag": {"Vzz_1e21_V_per_m2": -6.45, "asymmetry": 0.92}}}, "structure": {"cell": {"a": 4.071, "b": 11.531, "c": 4.897}, "sites": [["La", "4c", 0, 0.1423, 0.25], ["Ag", "4c", 0, 0.4265, 0.25]], "relaxed_in": "r²SCAN", "starting_structure": "a guess, made by putting other elements into another crystal's structure, and relaxing or resizing it with learned potentials"}, "ground_state": {"method": "r²SCAN", "program": "dft", "energy_above_hull_meV_per_atom": 10, "magnetic_order": "ferromagnetic", "kind_of_order_is_decided_in_this_method": false}, "notes_on_the_results": {"notes": ["At Ag, a coarser mesh of k-points may change the gradient by up to a quarter, or by 0.04 × 10²¹ V/m² where it is small.", "Where the asymmetry is near 1, Vzz's sign and axis say little.", "The remaining notes are on the crystal's structure and ground state.", "The crystal lies 10 meV per atom above another structure of this formula, one built by analogy with a form of LaAu, in space group Pnma.", "The magnetic order is undecided, since a rougher run with opposed spins, which are slight within the atomic spheres, ended near or below parallel spins and wasn't followed up. DFT often gives a metal weak moments that the real one lacks, so this one's may not be real."]}, "run_times": {"this_property": ["r²SCAN single point with electric field gradients, 2 runs (4 atoms, spin-polarised): 88 s (3,600 k-points) and 2.5 min (9,000 k-points) on 16 vCPUs (Intel Xeon)."]}}